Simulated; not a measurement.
{"formula": "ZnSnF4", "space_group": "C2/c", "property": "Bader charges", "method": {"name": "r²SCAN, with Bader's analysis of the density", "program": "our DFT code", "known_error": "In our tests on over 100 crystals, our DFT code's and VASP's mean charges of an element differed by 0.01 e in the median, and by about 0.3 e at most, in perchlorates, where our DFT code's match a calculation with all the electrons."}, "notes": ["A Bader charge is not an oxidation state: in a salt it's usually smaller, and in an alloy it also counts how the atoms share the space.", "Our own script averages the atoms' charges, and gives any maximum of the density on a bond between two like atoms of a non-metal or metalloid to those atoms.", "The values leave out spin–orbit coupling.", "The remaining notes are on the crystal's structure and ground state.", "The gap of a halide in r²SCAN is typically 25 to 35% too narrow, by our tests."], "caution": "The crystal's structure or ground state is in some doubt; see the notes after the results.", "structure": {"cell": {"a": 7.709, "b": 11.622, "c": 5.564, "beta": 124.48}, "sites": [["Zn", "4e", 0, 0.0474, 0.25], ["Sn", "4e", 0, 0.3399, 0.25], ["F", "8f", 0.1766, 0.0557, 0.6868], ["F", "8f", 0.1743, 0.1914, 0.2585]], "relaxed_in": "r²SCAN", "starting_structure": "a calculated one from the Alexandria database"}, "values": {"mean_charges_e": {"Zn": 1.5, "Sn": 1.65, "F": -0.79}, "mean_basin_volumes_Å3": {"Zn": 8.7, "Sn": 23.7, "F": 15.5}}, "ground_state": {"method": "r²SCAN", "program": "our DFT code", "energy_above_hull_meV_per_atom": 112, "magnetic_order": "none"}, "notes_on_the_results": {"notes": ["The basins leave out 8% of the cell, where the density is under 0.001 electrons per bohr³.", "The remaining notes are on the crystal's structure and ground state.", "Another structure of this formula, one from Alexandria in space group P-1, lies 93 meV per atom below the crystal."]}, "run_times": {"this_property": ["Our DFT code, r²SCAN single point with Bader charges (12 atoms, 192 k-points): 28 s on 4 vCPUs (Intel Xeon)."]}}